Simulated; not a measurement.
{"series": "Responses to fields and strains: Fluorite oxides with 2 Gd on cation sites and 1 anion vacancy, in a cell of 32 formula units, as a (111) film at -2% strain", "what_changes": "the host", "about": "These values are gathered from the members' own records, and the series may have further members that aren't given here. A pair of members is compared in the methods that have both. The methods disagree on it if two put it in opposite orders, each by more than any stated margin, and it's otherwise too close to tell if one is within that margin. Signs are counted likewise. A percentage is null where the mean size is within the margin. Agreement between methods doesn't show that they're right.", "quantities": [{"quantity": "the polar phase's static permittivity normal to the film", "methods_and_checks": ["DFT, for one domain at 0 K, from structures that the learned potential PET-MAD proposed. Each functional has its own relaxations. Against measurements, the static permittivity of stress-free cells in r²SCAN+rVV10 had errors of −31 to +145% (8 values) in HfO2 and its alloys and −11 to +27% (6 values) in ZrO2 and its alloys."], "members": [{"member": "Hf0.5Zr0.5O2", "r²SCAN+rVV10": 23.0, "r²SCAN": 23.8, "PBEsol": 24.4, "LDA": 23.0}, {"member": "HfO2", "r²SCAN+rVV10": 21.4, "r²SCAN": 22.2, "PBEsol": 22.7, "LDA": 21.5}, {"member": "ZrO2", "note": "In every method the polar cell lies 37 to 38% of the way from the pure phase to the tetragonal phase, so its piezoelectric constants can be far from an undistorted one's.", "r²SCAN+rVV10": 30.3, "r²SCAN": 30.6, "PBEsol": 31.9}], "agreement": {"margin": 0.3, "all methods": {"on_each_member's_sign": {"agree": 3, "disagree": 0}, "on_each_pair's_order": {"agree": 3, "disagree": 0}}, "r²SCAN against r²SCAN+rVV10": {"on_each_member's_sign": {"agree": 3, "disagree": 0}, "on_each_pair's_order": {"agree": 3, "disagree": 0}, "mean_difference": 0.633, "mean_absolute_difference_as_percent_of_the_mean_size": 2.5, "mean_absolute_difference_in_changes_between_members_as_percent_of_their_mean_size": 5.6}, "PBEsol against r²SCAN+rVV10": {"on_each_member's_sign": {"agree": 3, "disagree": 0}, "on_each_pair's_order": {"agree": 3, "disagree": 0}, "mean_difference": 1.43, "mean_absolute_difference_as_percent_of_the_mean_size": 5.8, "mean_absolute_difference_in_changes_between_members_as_percent_of_their_mean_size": 3.4}, "LDA against r²SCAN+rVV10": {"on_each_member's_sign": {"agree": 2, "disagree": 0}, "on_each_pair's_order": {"agree": 1, "disagree": 0}, "mean_difference": 0.05, "mean_absolute_difference_as_percent_of_the_mean_size": 0.2, "mean_absolute_difference_in_changes_between_members_as_percent_of_their_mean_size": 6.3}}}, {"quantity": "the polar phase's e33, in C/m²", "methods_and_checks": ["DFT, for one domain at 0 K, from structures that the learned potential PET-MAD proposed. Each functional has its own relaxations. Signs are for an axis along the polarisation, as counted from the fluorite structure. This quantity wasn't checked against measurements in HfO2 or ZrO2."], "members": [{"member": "Hf0.5Zr0.5O2", "r²SCAN+rVV10": -1.92, "r²SCAN": -1.63, "PBEsol": -1.78, "LDA": -2.13}, {"member": "HfO2", "r²SCAN+rVV10": -1.72, "r²SCAN": -1.49, "PBEsol": -1.61, "LDA": -1.86}, {"member": "ZrO2", "note": "In every method the polar cell lies 37 to 38% of the way from the pure phase to the tetragonal phase, so its piezoelectric constants can be far from an undistorted one's.", "r²SCAN+rVV10": -0.01, "r²SCAN": 0.19, "PBEsol": 0.17}], "agreement": {"margin": 0.015, "all methods": {"on_each_member's_sign": {"agree": 2, "disagree": 0, "too_close_to_tell": 1}, "on_each_pair's_order": {"agree": 3, "disagree": 0}}, "r²SCAN against r²SCAN+rVV10": {"on_each_member's_sign": {"agree": 2, "disagree": 0, "too_close_to_tell": 1}, "on_each_pair's_order": {"agree": 3, "disagree": 0}, "mean_difference": 0.24, "mean_absolute_difference_as_percent_of_the_mean_size": 19.7, "mean_absolute_difference_in_changes_between_members_as_percent_of_their_mean_size": 4.7}, "PBEsol against r²SCAN+rVV10": {"on_each_member's_sign": {"agree": 2, "disagree": 0, "too_close_to_tell": 1}, "on_each_pair's_order": {"agree": 3, "disagree": 0}, "mean_difference": 0.143, "mean_absolute_difference_as_percent_of_the_mean_size": 11.8, "mean_absolute_difference_in_changes_between_members_as_percent_of_their_mean_size": 3.7}, "LDA against r²SCAN+rVV10": {"on_each_member's_sign": {"agree": 2, "disagree": 0}, "on_each_pair's_order": {"agree": 1, "disagree": 0}, "mean_difference": -0.175, "mean_absolute_difference_as_percent_of_the_mean_size": 9.6, "mean_absolute_difference_in_changes_between_members_as_percent_of_their_mean_size": 35.0}}}, {"quantity": "the polar phase's d33 with its plane clamped, in pm/V", "methods_and_checks": ["DFT, for one domain at 0 K, from structures that the learned potential PET-MAD proposed. Each functional has its own relaxations. Signs are for an axis along the polarisation, as counted from the fluorite structure. This quantity wasn't checked against measurements in HfO2 or ZrO2."], "members": [{"member": "Hf0.5Zr0.5O2", "r²SCAN+rVV10": -3.91, "r²SCAN": -4.13, "PBEsol": -3.72, "LDA": -3.39}, {"member": "HfO2", "r²SCAN+rVV10": -3.28, "r²SCAN": -3.59, "PBEsol": -3.21, "LDA": -2.79}, {"member": "ZrO2", "note": "In every method the polar cell lies 37 to 38% of the way from the pure phase to the tetragonal phase, so its piezoelectric constants can be far from an undistorted one's.", "r²SCAN+rVV10": -0.15, "r²SCAN": -0.12, "PBEsol": 0.58}], "agreement": {"margin": 0.05, "all methods": {"on_each_member's_sign": {"agree": 2, "disagree": 1}, "on_each_pair's_order": {"agree": 3, "disagree": 0}}, "r²SCAN against r²SCAN+rVV10": {"on_each_member's_sign": {"agree": 3, "disagree": 0}, "on_each_pair's_order": {"agree": 3, "disagree": 0}, "mean_difference": -0.167, "mean_absolute_difference_as_percent_of_the_mean_size": 7.6, "mean_absolute_difference_in_changes_between_members_as_percent_of_their_mean_size": 9.0}, "PBEsol against r²SCAN+rVV10": {"on_each_member's_sign": {"agree": 2, "disagree": 1}, "on_each_pair's_order": {"agree": 3, "disagree": 0}, "mean_difference": 0.33, "mean_absolute_difference_as_percent_of_the_mean_size": 13.5, "mean_absolute_difference_in_changes_between_members_as_percent_of_their_mean_size": 17.6}, "LDA against r²SCAN+rVV10": {"on_each_member's_sign": {"agree": 2, "disagree": 0}, "on_each_pair's_order": {"agree": 1, "disagree": 0}, "mean_difference": 0.505, "mean_absolute_difference_as_percent_of_the_mean_size": 14.0, "mean_absolute_difference_in_changes_between_members_as_percent_of_their_mean_size": 4.8}}}, {"quantity": "the tetragonal phase's static permittivity normal to the film, with its fourfold axis at about 55° to the film's normal", "methods_and_checks": ["DFT, for one domain at 0 K, from structures that the learned potential PET-MAD proposed. Each functional has its own relaxations. Against measurements, the static permittivity of stress-free cells in r²SCAN+rVV10 had errors of −31 to +145% (8 values) in HfO2 and its alloys and −11 to +27% (6 values) in ZrO2 and its alloys."], "members": [{"member": "Hf0.5Zr0.5O2", "note": "In every method the tetragonal cell has distorted with the cell's own period, and only 30 to 50% of the Hf and Zr that could have eight bonds keep them. That can halve its permittivity.", "r²SCAN+rVV10": 31.0, "r²SCAN": 30.2, "PBEsol": 31.6, "LDA": 36.0}, {"member": "HfO2", "note": "In every method the tetragonal cell has distorted with the cell's own period, and only 11 to 34% of the Hf and Zr that could have eight bonds keep them. That can halve its permittivity. The tetragonal phase's ions don't respond linearly to fields of ±1 MV/cm in r²SCAN+rVV10, so its linear values may hold only for much smaller ones.", "r²SCAN+rVV10": 26.6, "r²SCAN": 22.4, "PBEsol": 24.1, "LDA": 25.3}, {"member": "ZrO2", "note": "In r²SCAN the tetragonal cell has distorted with the cell's own period, and only 76% of the Hf and Zr that could have eight bonds keep them. That can halve its permittivity. The other methods are in a less distorted form.", "r²SCAN+rVV10": 41.9, "r²SCAN": 50.7, "PBEsol": 43.6, "LDA": 41.9}], "agreement": {"margin": 0.4, "all methods": {"on_each_member's_sign": {"agree": 3, "disagree": 0}, "on_each_pair's_order": {"agree": 3, "disagree": 0}}, "r²SCAN against r²SCAN+rVV10": {"on_each_member's_sign": {"agree": 3, "disagree": 0}, "on_each_pair's_order": {"agree": 3, "disagree": 0}, "mean_difference": 1.27, "mean_absolute_difference_as_percent_of_the_mean_size": 13.9, "mean_absolute_difference_in_changes_between_members_as_percent_of_their_mean_size": 85.0}, "PBEsol against r²SCAN+rVV10": {"on_each_member's_sign": {"agree": 3, "disagree": 0}, "on_each_pair's_order": {"agree": 3, "disagree": 0}, "mean_difference": -0.0667, "mean_absolute_difference_as_percent_of_the_mean_size": 4.8, "mean_absolute_difference_in_changes_between_members_as_percent_of_their_mean_size": 27.5}, "LDA against r²SCAN+rVV10": {"on_each_member's_sign": {"agree": 3, "disagree": 0}, "on_each_pair's_order": {"agree": 3, "disagree": 0}, "mean_difference": 1.23, "mean_absolute_difference_as_percent_of_the_mean_size": 6.3, "mean_absolute_difference_in_changes_between_members_as_percent_of_their_mean_size": 41.2}}}]}